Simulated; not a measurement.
{"formula": "La8AsP3Se4", "space_group": "R-3m", "property": "orbital make-up of the electronic states", "method": {"name": "r²SCAN+rVV10, with Löwdin's projections of the states", "program": "our DFT code", "known_error": "In our tests on 61 crystals, our DFT code and VASP agreed within 0.05 eV on a centre and 1 point on a share nine times in ten, but another choice of orbitals often changes a share by 10 to 60% of itself, and typically moves a centre by 0.1 eV, or by 0.3 for an early metal's d and 0.7 for a metal's p."}, "notes": ["Our DFT code projects the states on free atoms' orbitals, made orthogonal by Löwdin's method, and our own script averages over energy, so counts and shares are approximate.", "A shell's centre is the mean energy of the middle 80% of its filled states, over all its element's atoms, and its marks are the means around their 10% and 90% points. Its count includes its share of the bonds, so a formally empty shell has one too.", "Energies are from the Fermi level, and states are counted down to −12 eV, or −17 for La 5d, As 4s, As 4p, P 3p and Se 4p. A shell may have gaps between its marks, so its centre is a mean and needn't be a level. Weight in a distant band can pull a mark far out, and the centre too.", "Densities of states are of both spins, and are converged to about 5%, except beside narrow peaks and in dips. Those at the Fermi level are averaged over about 0.1 eV, so beside a steep edge they take in its tail.", "The rest of the states lies in shells that aren't named, such as most elements' outer s, or in no orbital, as between the atoms. Most metals' empty p shells aren't projected on, so their neighbours' counts and shares take in part of that weight.", "The d shell of La is wide enough to take in part of the neighbours' states, so its weight in the filled states and at the Fermi level can be too high.", "The f shell of La is empty in the free atom, so its count is mixed in from other states, and its weight in the filled states and at the Fermi level depends much on the projection.", "These states are calculated without spin–orbit coupling, which would split Se 4p."], "structure": {"cell": {"a": 8.574, "c": 21.181}, "sites": [["La", "6c", 0, 0, 0.2553], ["La", "18h", 0.1648, 0.8352, 0.5878], ["As", "3a", 0, 0, 0], ["P", "9e", 0.5, 0, 0], ["Se", "3b", 0, 0, 0.5], ["Se", "9d", 0.5, 0, 0.5]], "relaxed_in": "r²SCAN+rVV10", "starting_structure": "a calculated one from the Alexandria database"}, "values": {"filled_shells": {"La 5d": {"electrons_per_atom": 2.0, "centre_eV": null, "lower_mark_eV": null, "upper_mark_eV": -0.4}, "La 4f": {"electrons_per_atom": 0.2, "centre_eV": -2.39, "lower_mark_eV": -4.8, "upper_mark_eV": -0.2}, "As 4s": {"electrons_per_atom": 1.4, "centre_eV": -10.54, "lower_mark_eV": -10.6, "upper_mark_eV": -10.5}, "As 4p": {"electrons_per_atom": 3.7, "centre_eV": -2.55, "lower_mark_eV": -3.4, "upper_mark_eV": -2.2}, "P 3p": {"electrons_per_atom": 3.8, "centre_eV": -2.62, "lower_mark_eV": -3.4, "upper_mark_eV": -2.3}, "Se 4p": {"electrons_per_atom": 4.5, "centre_eV": -4.13, "lower_mark_eV": -4.7, "upper_mark_eV": -3.0}}, "states_at_the_fermi_level_per_eV_per_atom": 0.41, "mean_states_per_eV_per_atom_in_ranges_from_the_fermi_level": {"−1.5 to 0 eV": 0.17, "−0.3 to 0 eV": 0.37, "0 to 0.3 eV": 0.39, "0 to 1.5 eV": 0.71}, "shares_at_the_fermi_level_percent": {"La 5d": 76, "La 4f": 12, "Se 4p": 4, "P 3p": 3, "As 4p": 1, "the rest": 4}, "states_at_the_fermi_level_per_eV_per_atom_of_its_element": {"La 5d": 0.62, "La 4f": 0.1, "As 4s": 0.001, "As 4p": 0.074, "P 3p": 0.063, "Se 4p": 0.065}}, "ground_state": {"method": "r²SCAN+rVV10", "program": "our DFT code", "energy_above_hull_meV_per_atom": 1, "magnetic_order": "none"}, "notes_on_the_results": {"notes": ["Part of La 5d lies far down, among the s bands, which pull its lower mark down to −8.6 eV, and can pull its centre too, which comes out at −3.15 eV, so neither is given as a value.", "Within 1.5 eV of the Fermi level the density of states, per eV and atom and averaged over about 0.1 eV, is highest (1.26) at the upper end of that range. Unaveraged, it is under 0.002, as in a gap or a very light band, from about −1.91 to −1.26 eV."]}, "run_times": {"this_property": ["Our DFT code, r²SCAN+rVV10 single point with density of states (16 atoms, 5×5×5 k-mesh, 10×10×10 k-mesh for the density of states): 94 s on 16 vCPUs (Intel Xeon)."]}}